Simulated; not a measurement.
{"formula": "Na3Ba2NpS6", "space_group": "C2/m", "property": "magnetic ordering temperature, exchange couplings and magnons", "method": {"name": "r²SCAN+rVV10 fit to collinear orders' energies, with a classical Monte Carlo", "program": "The DFT code and UppASD 6.0.2", "known_error": "Our tests had too few crystals with such spins to give its error."}, "notes": ["The couplings are from the energies of collinear orders, with the relaxed crystal held. 10 runs were made, in cells of up to 24 atoms. The k-meshes have 32 to 40 points.", "The Curie–Weiss temperature is much rougher than an ordering temperature, and can have the wrong sign where couplings compete.", "With the same couplings, quantum spins S would have mean-field and Curie–Weiss temperatures (S + 1)/S times as large as these classical ones.", "The remaining notes are on the crystal's structure and ground state.", "A partly filled 5f shell has several states in r²SCAN, and a calculation can end in one that is up to 0.1 eV per atom above the lowest, with another gap and another ranking of the magnetic orders.", "The ground state's moments on neptunium are the spins alone, without the orbital moments that spin–orbit coupling brings. The real moments on neptunium, and their order, may be quite different, or they may vanish.", "r²SCAN puts the filled 5f levels of neptunium too high and the empty ones too low, so the real gap may be much wider than r²SCAN's.", "r²SCAN+rVV10 can choose the wrong magnetic order, or give one to a crystal that really has none."], "caution": "Some of these results are doubtful; see the notes after them.", "values": {"neel_temperature_K": null}, "structure": {"cell": {"a": 7.516, "b": 13.048, "c": 6.905, "beta": 111.26}, "sites": [["Na", "2a", 0, 0, 0], ["Na", "4g", 0, 0.3434, 0], ["Ba", "4h", 0, 0.1693, 0.5], ["Np", "2d", 0, 0.5, 0.5], ["S", "4i", 0.2873, 0, 0.7254], ["S", "8j", 0.2259, 0.3568, 0.7453]], "relaxed_in": "r²SCAN+rVV10", "starting_structure": "a calculated one from the Alexandria database"}, "ground_state": {"method": "r²SCAN+rVV10", "program": "dft", "energy_above_hull_meV_per_atom": 61, "magnetic_order": "antiferromagnetic"}, "notes_on_the_results": {"notes": ["Because of the f moments of Np, none of the figures below is given as a value.", "They are fitted to E = −Σ J e·e over pairs of unit vectors, so a positive J favours parallel spins. There are 5 couplings, out to 9.2 Å, which take in those of longer bonds. They have as many terms as there are energies, so nothing tests the fit. The spins are Np 2.0 μB, by the orders' net moments. Spin–orbit coupling is left out, and the functional describes the f moments of Np badly, so what follows may be far from the truth.", "The chief couplings in meV, each with the first atom's number of such neighbours and how their spins lie: Np–Np −0.51 (2 at 6.90 Å, opposed), +0.12 (4 at 7.52 Å, parallel), +0.01 (2 at 7.52 Å, parallel), +0.04 (2 at 8.16 Å, opposed), −0.24 (4 at 9.25 Å, opposed).", "All of one atom's couplings add up to: Np +2.43 meV. In such a sum each counts as positive where it favours this order. In the model, parallel spins lie 1.9 meV per spin above this order, with the structure held.", "In the model this order is stable against every small turn, so no spiral, canting or other order lies lower.", "In a classical Monte Carlo (UppASD) it orders at 6.9 K, against 9.4 K in mean field. The order's stiffness depends on distant couplings, which stand in for all longer ones, so the Monte Carlo's figure is rough. The Curie–Weiss temperature is −5.5 K for these classical spins.", "Magnons, by UppASD's linear spin-wave theory without anisotropy: their band is 2.9 meV wide, and long waves travel at 1.9 km/s in the fastest direction and 0.74 in the slowest. But the long waves depend too much on distant couplings for that to be given as a value."]}, "run_times": {"this_property": ["r²SCAN+rVV10 single point, 10 runs (24 atoms, spin-polarised): from 81 s (40 k-points) to 2.2 min (32 k-points) on 16 vCPUs (Intel Xeon), summing to 16 min.", "UppASD, classical Heisenberg Monte Carlo temperature scan with the model's ground state and spin waves (2 spins and 14 couplings per cell, supercells of some thousands of spins): 22 s on 16 vCPUs (AMD EPYC).", "Together these used 4.5 vCPU-hours."]}}